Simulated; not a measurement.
{"formula": "GeS2", "space_group": "P2_1/c", "property": "point defect", "of": {"defect": "S vacancy", "site": ["S", "4e", 0.3332, 0.0257, 0.8006]}, "method": {"name": "HSE06 supercell at one k-point, with the atoms held where r²SCAN+rVV10 left them after a search in PBEsol, and corrected for its size", "program": "VASP 6.6.1, with our DFT code for the band gap and the permittivities, and pydefect 0.10.1 for the correction", "known_error": "Seven anion vacancies' levels were 0.5 eV from measured ones on average."}, "notes": ["Only the nearest neighbours are listed, so longer bonds may be left out.", "The remaining notes are on the crystal's structure and ground state.", "A real form can lie above another if it is made at high pressure or temperature. DFT can also misrank two forms, as r²SCAN puts rutile above anatase, and hcp Co above bcc.", "The gap in r²SCAN+rVV10 is typically 20 to 30% too narrow, by our tests."], "caution": "Some of these results are doubtful; see the notes after them.", "structure": {"cell": {"a": 6.719, "b": 16.122, "c": 11.445, "beta": 90.79}, "sites": [["Ge", "4e", 0.1576, 0.1527, 0.279], ["Ge", "4e", 0.1734, 0.6925, 0.7761], ["Ge", "4e", 0.329, 0.1516, 0.7208], ["Ge", "4e", 0.3399, 0.5026, 0.7045], ["S", "4e", 0.0731, 0.1691, 0.5998], ["S", "4e", 0.1686, 0.6772, 0.2133], ["S", "4e", 0.1763, 0.6091, 0.622], ["S", "4e", 0.2213, 0.0364, 0.3779], ["S", "4e", 0.2727, 0.1129, 0.1053], ["S", "4e", 0.3293, 0.2442, 0.8633], ["S", "4e", 0.3332, 0.0257, 0.8006], ["S", "4e", 0.4202, 0.6677, 0.9019]], "relaxed_in": "r²SCAN+rVV10", "starting_structure": "a measured one from the Crystallography Open Database"}, "values": {"host_band_gap_eV": 3.47, "stable_charges": [2, 0, -1, -2], "transition_levels": [{"charges": "+2/0", "above_valence_band_eV": 0.63, "below_conduction_band_eV": 2.84}, {"charges": "0/-1", "above_valence_band_eV": 2.89, "below_conduction_band_eV": 0.58}, {"charges": "-1/-2", "above_valence_band_eV": 3.0, "below_conduction_band_eV": 0.47}]}, "ground_state": {"method": "r²SCAN+rVV10", "program": "our DFT code", "energy_above_hull_meV_per_atom": 8, "magnetic_order": "none"}, "notes_on_the_results": {"notes": ["Charges from +2 to −2 were calculated, in a supercell of 96 atoms whose images lie 13.2 Å apart. There, at one mean-value k-point, away from Γ, VASP relaxed 16 defect structures with PBEsol, and then, with r²SCAN+rVV10, the best at each charge that the defect held. A relaxation stops, often at its first step in the second functional, once it is predicted to gain under 4 meV more in the first or 8 meV in the second, and that gain is counted. One that runs out of steps may have up to 50 meV left. The size correction (after Kumagai and Oba) uses a static permittivity of 4.2 to 8.0 by axis. Of three sites it is on the one that is lowest at a charge of +2, by 0.20 and 1.32 eV in PBEsol. Its other charges were started only there, and on another site its levels may differ. Of the eight sites that S has, only three were calculated.", "VASP then ran HSE06 on five of the defect's structures and on the perfect cell, with the atoms held. Those are the states that were stable in r²SCAN or might become so, and the hybrid hasn't tested any other charge. The valence-band top is the perfect cell's highest level, moved by r²SCAN's step from its k-point to the true top, and the gap of 3.5 eV is HSE06's by our DFT code.", "As the Fermi level rises through the gap, the defect's charge goes from +2 to 0, then −1, then −2. (+2/0) lies 0.63 eV above the valence-band top and 2.84 eV below the conduction-band bottom. It takes more than one electron at once (negative U), and there the charge +1 lies 0.76 eV higher. (0/−1) lies 2.89 eV above the valence-band top and 0.58 eV below the conduction-band bottom. (−1/−2) lies 3.00 eV above the valence-band top and 0.47 eV below the conduction-band bottom.", "Counting from the valence-band top, the study from r²SCAN+rVV10's energies, in the same gap, has (+2/0) at 0.62 eV; (0/−1) at 2.65 eV; (−1/−2) at 2.91 eV.", "At a charge of +2, one Ge atom nearby moves 1.5 Å away from the site, and then has 4 S at 2.19 to 2.42 Å, while one other Ge atom moves 0.9 Å away from the site. At a charge of 0, its 2 nearest Ge (at first 2.23 Å away) move about 0.2 Å inwards. At a charge of −1, with one unpaired electron and 69% of the atoms' spin on two Ge and two S, its 2 nearest Ge (at first 2.23 Å away) move about 0.3 Å inwards. At a charge of −2, its 2 nearest Ge (at first 2.23 Å away) move about 0.35 Å inwards.", "The charge −1 is stable by only 0.05 eV, which is within this method's error, so it may not be stable at all. HSE06 often makes so wide a gap too narrow, by a few tenths of an eV or, in the widest, by over 2 eV, so levels may lie further from one edge or both than is given, and one just inside the true gap may be missed.", "The remaining notes are on the crystal's structure and ground state.", "The crystal lies 8 meV per atom above another structure of this formula, a measured one (COD 1528803) in space group I-42d, whose strongest bonds, judged by their lengths, form a three-dimensional network."]}, "run_times": {"this_property": ["Our DFT code, r²SCAN single point, 2 runs (48 atoms): 10 s (8 k-points) and 20 s (36 k-points) on 16 vCPUs (AMD EPYC).", "Our DFT code, r²SCAN single point with band energies, 3 runs (48 atoms): from 15 s (8 k-points, bands at 15 k-points) to 27 s (8 k-points, bands at 37 k-points) on 16 vCPUs (AMD EPYC), summing to 63 s.", "Our DFT code, HSE06 single point with band energies (48 atoms, 4 k-points, bands at 2 k-points): 3.3 min on 32 vCPUs (AMD EPYC).", "Our DFT code, r²SCAN DFPT Γ-point phonons, permittivity and Born charges with their ground state (48 atoms, 16 k-points, 16-point k-mesh for the density and further k-points of its own for the field's response): 8.4 min on 16 vCPUs (AMD EPYC).", "pydefect, finite-size charge corrections, 20 runs: 2 to 3 s each on 4 vCPUs, summing to 50 s.", "Its runs, timed or not, include those on the perfect crystal, and the semilocal search for the defect's structures."]}}